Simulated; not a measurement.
{"formula": "CaHfS3", "space_group": "Pnma", "property": "point defect", "of": {"defect": "Nb on Hf's site"}, "method": {"name": "HSE06 supercell at one k-point, with the atoms held where r²SCAN left them after a search in PBEsol, and corrected for its size", "program": "VASP 6.6.1, with our DFT code for the band gap and the permittivities, and pydefect 0.10.1 for the correction", "known_error": "Twenty donors' levels were 0.13 eV from measured ones on average, but the eight deeper than 0.1 eV were 0.3 off and the worst 1.2."}, "notes": ["Charges from +1 to −3 were calculated, in a supercell of 60 atoms whose images lie 9.6 Å apart. There, at one mean-value k-point, away from Γ, VASP relaxed 20 defect structures with PBEsol, and then, with r²SCAN, the best at each charge that the defect held. A relaxation stops, often at its first step in the second functional, once it is predicted to gain under 4 meV more in the first or 8 meV in the second, and that gain is counted. One that runs out of steps may have up to 50 meV left. The size correction (after Kumagai and Oba) uses a static permittivity of 32 to 34 by axis.", "Each charge's spin was chosen at a k-point that splits degenerate levels, and in PBEsol unless another came close there, so a higher one may be the true one. Only the nearest neighbours are listed, so longer bonds may be left out.", "The remaining notes are on the crystal's structure and ground state.", "The gap in r²SCAN is typically 20 to 30% too narrow, by our tests."], "caution": "Some of these results are doubtful; see the notes after them.", "values": {"host_band_gap_eV": 2.34, "stable_charges": [1, 0, -1, -2], "transition_levels": [{"charges": "+1/0", "above_valence_band_eV": 1.25, "below_conduction_band_eV": 1.09}, {"charges": "0/-1", "above_valence_band_eV": 1.73, "below_conduction_band_eV": 0.61}, {"charges": "-1/-2", "above_valence_band_eV": 2.26, "below_conduction_band_eV": 0.08}]}, "structure": {"cell": {"a": 6.999, "b": 9.562, "c": 6.533}, "sites": [["Ca", "4c", 0.0908, 0.25, 0.4681], ["Hf", "4a", 0, 0, 0], ["S", "4c", 0.4672, 0.25, 0.622], ["S", "8d", 0.1911, 0.5616, 0.6841]], "relaxed_in": "r²SCAN", "starting_structure": "a calculated one from the Materials Project"}, "ground_state": {"method": "r²SCAN", "program": "our DFT code", "energy_above_hull_meV_per_atom": 30, "magnetic_order": "none"}, "notes_on_the_results": {"notes": ["VASP then ran HSE06 on five of the defect's structures and on the perfect cell, with the atoms held. Those are the states that were stable in r²SCAN or might become so, with any other spin that lay lowest in PBEsol but that neither of the two could hold, and the hybrid hasn't tested any other charge. The valence-band top is the perfect cell's highest level, moved by r²SCAN's step from its k-point to the true top, and the gap of 2.3 eV is HSE06's by our DFT code. These values leave out spin–orbit coupling, which narrows the ground state's gap by 0.06 eV.", "As the Fermi level rises through the gap, the defect's charge goes from +1 to 0, then −1, then −2. (+1/0) lies 1.25 eV above the valence-band top and 1.09 eV below the conduction-band bottom. (0/−1) lies 1.73 eV above the valence-band top and 0.61 eV below the conduction-band bottom. (−1/−2) lies 2.26 eV above the valence-band top and 0.08 eV below the conduction-band bottom.", "Counting from the valence-band top, the study from r²SCAN's energies, in the same gap, has (+1/0) at 1.41 eV; (0/−1) at 1.80 eV; (−1/−2) at 2.19 eV.", "At a charge of +1, it has 6 S at 2.45 to 2.49 Å, where Hf had 6 S at 2.53 Å. At a charge of 0, with one unpaired electron and 90% of the atoms' spin on one Nb, it has 6 S at 2.48 to 2.54 Å, where Hf had 6 S at 2.53 Å. At a charge of −1, with two unpaired electrons and 88% of the atoms' spin on one Nb, it has 6 S at 2.54 to 2.58 Å, where Hf had 6 S at 2.53 Å. At a charge of −2, with three unpaired electrons and 81% of the atoms' spin on one Nb, it has 6 S at 2.57 Å, where Hf had 6 S at 2.53 Å.", "In HSE06 some of the charge is in a band at a charge of −3, so that state is left out.", "Where Nb has a partly filled d or f shell, its levels are less sure, since its structures and spins come from semilocal functionals, and a hybrid too can misplace such a shell. That near the conduction-band bottom, and at so high a charge, (−1/−2) may not lie in the gap at all, given the error of the correction for the cell's size."]}, "run_times": {"this_property": ["Our DFT code, r²SCAN single point (20 atoms, 24 k-points): 15 s on 4 vCPUs (AMD EPYC).", "Our DFT code, HSE06 single point with band energies (20 atoms, 24 k-points, bands at 4 k-points): 3.3 min on 16 vCPUs (AMD EPYC).", "Our DFT code, r²SCAN single point with band energies (20 atoms, 54 k-points, bands at 4 k-points): 21 s on 4 vCPUs (AMD EPYC).", "Our DFT code, r²SCAN DFPT Γ-point phonons, permittivity and Born charges with their ground state (20 atoms, 36 k-points, further k-points of its own for the field's response): 2.5 min on 16 vCPUs (AMD EPYC).", "pydefect, finite-size charge corrections, 27 runs: 2 to 3 s each on 4 vCPUs (AMD EPYC), summing to 69 s.", "Its runs, timed or not, include those on the perfect crystal, and the semilocal search for the defect's structures."]}}